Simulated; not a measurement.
{"material": "amorphous SiO₂/largely crystalline HfO₂ with an oxide layer of 50% Ba and 50% W", "family": "dipole layers between amorphous silica and largely crystalline hafnia", "design": {"dopant": "Ba", "codopant": "W", "share": 50}, "added_cations_1e14_per_cm2": {"Ba": 3.63, "W": 3.63}, "method": "Learned potentials made this structure. NEP89 quenched the two films, and PET-MAD relaxed them, and then, with every mass set to 25 u, melted the middle of the stack at 5000 K, held it at 3200 K for 4.5 ps, cooled it to 1400 K in 9 ps and then to 100 K, and relaxed it. r²SCAN at 500 eV (PAW, Γ point, dipole correction) then relaxed it for up to 12 steps, towards 0.12 eV/Å. Atoms tagged 0 stayed where the potentials put them, and those tagged 2 moved as one body. The undoped stacks' and crystalline oxides' values were calculated beforehand in the DFT code, with the same PAW files. A threshold shift is the vacuum step of a blank, which is the same stack with a layer of HfO₂, less this stack's.", "check_against_measurements": "This method missed its check: for six elements, differences between mean shifts were 0.32 V off, where 0.25 was allowed and predicting no change gives 0.44. That supports a large change's direction, and not its size. The other quantities are unchecked. No measured shift was compared for Ba. No measured shift was compared for W.", "limits": "There is no silicon channel, gate metal or fixed charge, and the layer was put at the interface by hand. The potentials have no explicit long-range electrostatics. PET-MAD's energies favour large dipoles more than r²SCAN's do, so it probably exaggerates differences between layers. The slab's free faces can set its gap. The melt's height is fixed by an assumed volume for each oxide, which the added thickness mostly repeats.", "note": "This is one small glass. Its step scatters from glass to glass by 0.6 to 1.2 V, depending on the layer, so only the mean of many is a prediction. A state's shares are as the DFT code divides it among the atoms, and another division would give other shares.", "zero_of_the_shifts": "The blank only adds HfO₂ to HfO₂, which should shift nothing, yet its vacuum step lies 0.26 ± 0.05 V from that of the stack with no layer, for an unknown cause. So the zero of these shifts is unsure by about that much, and those from the blank were mostly more negative than the measured ones.", "threshold_shift_of_all_cells_V": {"mean": -0.804, "standard_error": 0.086, "cells": 128, "mean_from_the_stack_with_no_layer": -0.54}, "r2SCAN": {"vacuum_step_hafnia_less_silica_eV": -2.713, "slab_gap_eV": 2.343, "highest_filled_state_shares": {"Si": 0.04, "O": 0.89, "Hf": 0.0, "W": 0.0, "Ba": 0.07}, "lowest_empty_state_shares": {"Si": 0.0, "O": 0.41, "Hf": 0.05, "W": 0.53, "Ba": 0.01}, "threshold_shift_V": 1.309, "largest_force_left_eV_per_angstrom": 0.363, "dopants": {"Ba": {"effective_coordination_number": 6.12, "oxygen_bond_angstrom": 2.755, "share_of_its_oxygens_on_Si": 0.32, "share_of_its_oxygens_on_Hf": 0.36}, "W": {"effective_coordination_number": 4.11, "oxygen_bond_angstrom": 1.807, "share_of_its_oxygens_on_Si": 0.0, "share_of_its_oxygens_on_Hf": 0.53}}, "Si_O_Si_bridges": 46, "oxygens_on_one_Si": 4, "O_O_bonds": 0}, "structure_from_the_learned_potentials": {"cell_angstrom": [10.5, 10.5, 30.0], "elements": "Si O Si O O Si Si O Si O O O O Si O Si O O O O Si O Si O O Si Si Si O O O O Si O O Si O O O Si O O O Si O Si O O O O O O O Si Si O O O O O O O Si Si Si O Si O O Si O O O Hf O O O Hf Hf O Hf O O O O O O O O O O Hf O O O Hf O O O Hf O O O O O Hf O O O Hf O Hf O Hf Hf O Hf O O O O O Hf Hf O Hf Hf O O O Hf O Hf Hf O O Hf O O O Hf O Hf Hf W O O O O Ba W O W O Ba O Ba O O O W O O O O O O Ba", "tags": "000011000110111111111010000111101010110101001101010011001110000000001100122111212212122122211111112122112221221221221211122211112212211221222111111111111111111111111111", "positions_angstrom": [[4.75, 7.036, 8.571], [2.42, 5.132, 5.825], [0.911, 1.338, 6.09], [9.968, 1.146, 5.321], [8.328, 9.819, 11.197], [7.346, 5.626, 9.324], [4.015, 5.354, 6.202], [6.361, 6.863, 8.781], [9.177, 10.267, 5.754], [10.194, 8.368, 9.69], [4.162, 1.966, 11.645], [8.077, 5.046, 7.923], [1.856, 1.66, 10.873], [4.441, 0.5, 10.955], [6.656, 4.311, 10.088], [9.737, 8.972, 11.14], [2.666, 4.122, 10.432], [9.6, 7.725, 12.181], [4.555, 0.816, 9.366], [2.206, 8.699, 9.248], [1.514, 4.592, 9.365], [4.184, 5.686, 7.811], [3.022, 8.342, 10.621], [8.884, 2.545, 8.036], [4.571, 6.675, 5.414], [6.017, 2.934, 6.178], [1.333, 4.062, 6.418], [7.295, 0.542, 11.022], [2.197, 7.517, 11.654], [8.388, 5.961, 13.571], [3.456, 9.787, 11.248], [9.097, 10.41, 7.394], [10.095, 3.855, 11.508], [2.568, 8.235, 5.434], [3.038, 0.258, 16.808], [8.727, 3.839, 7.062], [0.307, 10.094, 11.743], [7.185, 0.979, 9.47], [7.56, 3.459, 5.973], [9.001, 6.159, 12.047], [10.188, 4.301, 6.425], [6.054, 4.002, 12.737], [1.618, 2.688, 5.584], [0.97, 7.788, 8.786], [1.248, 6.187, 9.066], [0.379, 1.109, 11.156], [4.386, 8.223, 7.51], [10.281, 2.347, 12.079], [6.209, 0.022, 7.429], [9.923, 0.968, 9.848], [0.701, 8.116, 7.252], [10.209, 9.089, 5.233], [0.123, 3.946, 9.977], [2.763, 2.884, 11.534], [6.171, 10.5, 5.799], [0.667, 1.459, 7.689], [8.282, 6.307, 10.525], [2.527, 3.412, 13.016], [4.252, 7.428, 10.041], [5.818, 1.536, 5.338], [7.659, 10.104, 5.224], [1.819, 3.884, 7.94], [4.148, 8.184, 5.888], [5.887, 1.155, 8.539], [1.2, 8.951, 5.948], [4.926, 4.071, 5.785], [9.696, 1.158, 8.28], [5.078, 9.391, 5.298], [0.007, 5.316, 12.148], [7.007, 3.602, 11.557], [1.77, 10.483, 5.959], [5.759, 2.565, 7.748], [4.206, 6.204, 18.644], [4.315, 2.538, 24.352], [0.314, 9.541, 22.764], [3.182, 6.232, 15.752], [10.16, 9.146, 16.159], [0.156, 9.517, 20.581], [6.981, 7.787, 23.249], [1.854, 8.446, 17.194], [4.317, 6.036, 24.351], [3.172, 0.788, 24.774], [0.619, 1.143, 16.337], [5.614, 7.786, 24.722], [6.727, 4.308, 21.221], [0.317, 6.04, 22.763], [5.565, 9.54, 22.765], [5.199, 1.503, 17.881], [0.362, 4.287, 24.718], [8.091, 2.537, 22.96], [8.093, 6.038, 22.958], [0.015, 7.498, 17.456], [9.542, 7.685, 20.969], [6.926, 5.892, 19.211], [1.527, 4.148, 21.037], [5.404, 5.86, 20.535], [4.42, 3.98, 20.39], [4.302, 1.196, 20.388], [8.421, 4.288, 24.771], [0.241, 6.034, 20.598], [5.562, 2.539, 22.765], [3.173, 7.788, 24.773], [6.713, 0.659, 21.118], [1.606, 7.692, 21.095], [0.312, 2.536, 22.761], [9.566, 2.536, 24.348], [3.17, 4.288, 24.776], [9.705, 8.906, 18.821], [5.612, 4.287, 24.721], [9.569, 9.537, 24.352], [6.803, 7.793, 21.101], [9.566, 6.036, 24.349], [0.365, 0.789, 24.721], [8.407, 4.347, 18.77], [1.73, 4.288, 23.248], [2.843, 9.539, 22.961], [10.264, 2.514, 20.698], [5.565, 6.037, 22.764], [9.525, 0.694, 20.442], [1.39, 6.519, 18.846], [6.852, 9.117, 18.866], [8.423, 0.79, 24.776], [4.317, 9.538, 24.35], [6.98, 0.788, 23.25], [10.094, 2.99, 18.732], [8.112, 7.617, 19.488], [2.781, 7.957, 19.359], [9.524, 6.149, 18.865], [2.84, 2.539, 22.963], [2.844, 6.037, 22.962], [2.886, 2.673, 20.629], [5.613, 0.789, 24.723], [1.729, 0.787, 23.246], [8.161, 6.011, 15.52], [8.528, 4.215, 11.762], [8.092, 9.538, 22.968], [1.732, 7.788, 23.247], [1.5, 1.241, 21.134], [8.423, 7.785, 24.775], [0.364, 7.789, 24.72], [6.979, 4.288, 23.247], [9.422, 4.391, 20.754], [5.638, 9.426, 20.552], [6.029, 2.512, 20.57], [3.746, 0.76, 18.381], [4.268, 9.553, 18.971], [7.312, 2.711, 19.108], [8.465, 4.418, 16.796], [4.335, 7.703, 20.693], [4.689, 2.826, 14.256], [4.444, 5.7, 16.848], [3.93, 4.003, 16.887], [1.295, 9.976, 16.096], [7.435, 2.007, 11.709], [1.13, 3.691, 16.796], [1.834, 9.71, 14.485], [8.689, 0.758, 17.81], [8.12, 7.479, 17.27], [5.865, 10.494, 11.552], [10.188, 6.284, 15.918], [6.647, 8.563, 16.615], [6.737, 10.283, 16.285], [2.542, 2.193, 18.715], [7.09, 7.842, 15.054], [5.012, 7.945, 16.853], [1.779, 9.713, 19.482], [6.061, 5.532, 16.048], [1.46, 6.946, 13.743]]}, "structure_after_r2SCAN": {"cell_angstrom": [10.5, 10.5, 30.0], "elements": "Si O Si O O Si Si O Si O O O O Si O Si O O O O Si O Si O O Si Si Si O O O O Si O O Si O O O Si O O O Si O Si O O O O O O O Si Si O O O O O O O Si Si Si O Si O O Si O O O Hf O O O Hf Hf O Hf O O O O O O O O O O Hf O O O Hf O O O Hf O O O O O Hf O O O Hf O Hf O Hf Hf O Hf O O O O O Hf Hf O Hf Hf O O O Hf O Hf Hf O O Hf O O O Hf O Hf Hf W O O O O Ba W O W O Ba O Ba O O O W O O O O O O Ba", "tags": "000011000110111111111010000111101010110101001101010011001110000000001100122111212212122122211111112122112221221221221211122211112212211221222111111111111111111111111111", "positions_angstrom": [[4.75, 7.036, 8.571], [2.42, 5.132, 5.825], [0.911, 1.338, 6.09], [9.968, 1.146, 5.321], [8.273, 9.876, 11.183], [7.357, 5.642, 9.28], [4.015, 5.354, 6.202], [6.361, 6.863, 8.781], [9.177, 10.267, 5.754], [10.184, 8.457, 9.614], [4.098, 1.965, 11.676], [8.077, 5.046, 7.923], [1.813, 1.708, 10.866], [4.392, 0.511, 10.965], [6.657, 4.359, 10.062], [9.676, 9.07, 11.022], [2.686, 4.127, 10.423], [9.633, 7.822, 12.06], [4.549, 0.818, 9.381], [2.213, 8.698, 9.241], [1.527, 4.603, 9.369], [4.184, 5.686, 7.811], [3.032, 8.316, 10.597], [8.884, 2.545, 8.036], [4.571, 6.675, 5.414], [6.017, 2.934, 6.178], [1.333, 4.062, 6.418], [7.232, 0.603, 11.041], [2.188, 7.457, 11.592], [8.048, 6.297, 13.237], [3.413, 9.774, 11.279], [9.097, 10.41, 7.394], [10.06, 3.933, 11.559], [2.568, 8.235, 5.434], [2.774, 1.462, 16.194], [8.727, 3.839, 7.062], [0.253, 10.148, 11.725], [7.168, 1.008, 9.485], [7.56, 3.459, 5.973], [9.004, 6.27, 11.92], [10.188, 4.301, 6.425], [5.965, 4.096, 12.662], [1.618, 2.688, 5.584], [0.97, 7.788, 8.786], [1.242, 6.197, 9.073], [0.337, 1.192, 11.165], [4.386, 8.223, 7.51], [10.236, 2.405, 12.11], [6.209, 0.022, 7.429], [9.897, 0.993, 9.86], [0.701, 8.116, 7.252], [10.209, 9.089, 5.233], [0.138, 4.013, 10.047], [2.727, 2.92, 11.552], [6.171, 10.5, 5.799], [0.667, 1.459, 7.689], [8.387, 6.332, 10.382], [2.43, 3.432, 13.03], [4.287, 7.447, 10.045], [5.818, 1.536, 5.338], [7.659, 10.104, 5.224], [1.819, 3.884, 7.94], [4.148, 8.184, 5.888], [5.887, 1.155, 8.539], [1.2, 8.951, 5.948], [4.926, 4.071, 5.785], [9.696, 1.158, 8.28], [5.078, 9.391, 5.298], [-0.071, 5.377, 12.282], [6.967, 3.673, 11.538], [1.77, 10.483, 5.959], [5.759, 2.565, 7.748], [3.969, 7.324, 18.057], [4.088, 3.76, 23.706], [0.088, 10.764, 22.118], [2.839, 7.236, 15.289], [9.997, 10.143, 15.369], [-0.061, 10.707, 19.912], [6.754, 9.01, 22.603], [1.633, 9.622, 16.575], [4.091, 7.259, 23.705], [2.945, 2.011, 24.128], [0.244, 2.232, 15.878], [5.387, 9.009, 24.075], [6.521, 5.525, 20.572], [0.09, 7.262, 22.117], [5.339, 10.763, 22.119], [4.965, 2.654, 17.182], [0.135, 5.51, 24.072], [7.864, 3.76, 22.314], [7.867, 7.261, 22.312], [-0.204, 8.601, 16.827], [9.316, 8.904, 20.316], [6.711, 7.106, 18.593], [1.32, 5.403, 20.404], [5.187, 7.076, 19.897], [4.203, 5.192, 19.769], [4.059, 2.435, 19.728], [8.195, 5.511, 24.125], [0.017, 7.234, 19.962], [5.336, 3.762, 22.119], [2.946, 9.011, 24.127], [6.47, 1.876, 20.486], [1.383, 8.927, 20.455], [0.085, 3.759, 22.115], [9.34, 3.759, 23.702], [2.944, 5.511, 24.13], [9.522, 10.089, 18.133], [5.386, 5.51, 24.075], [9.343, 10.76, 23.706], [6.586, 9.01, 20.465], [9.339, 7.259, 23.702], [0.138, 2.012, 24.074], [8.211, 5.503, 18.23], [1.503, 5.511, 22.602], [2.616, 10.762, 22.315], [10.046, 3.677, 20.04], [5.339, 7.26, 22.118], [9.286, 1.864, 19.804], [1.165, 7.729, 18.24], [6.649, 10.358, 18.242], [8.197, 2.013, 24.13], [4.09, 10.761, 23.704], [6.753, 2.011, 22.604], [9.87, 4.177, 18.117], [7.88, 8.834, 18.834], [2.56, 9.168, 18.72], [9.288, 7.333, 18.248], [2.614, 3.762, 22.317], [2.617, 7.26, 22.315], [2.636, 3.925, 19.939], [5.386, 2.012, 24.077], [1.503, 2.01, 22.6], [7.905, 6.941, 15.028], [8.488, 4.262, 11.768], [7.865, 10.761, 22.321], [1.505, 9.011, 22.601], [1.279, 2.466, 20.479], [8.196, 9.008, 24.129], [0.137, 9.012, 24.073], [6.752, 5.511, 22.601], [9.223, 5.581, 20.158], [5.437, 10.634, 19.897], [5.779, 3.732, 19.966], [3.506, 1.952, 17.76], [4.056, 10.759, 18.338], [7.073, 3.882, 18.518], [8.18, 5.422, 16.264], [4.124, 8.916, 20.04], [4.71, 2.878, 14.248], [4.184, 6.73, 16.298], [3.746, 5.029, 16.338], [1.015, 11.151, 15.517], [7.364, 2.065, 11.723], [0.994, 4.725, 15.569], [1.685, 11.103, 13.925], [8.343, 1.973, 17.194], [7.888, 8.644, 16.633], [5.818, 10.519, 11.569], [9.953, 7.298, 15.364], [6.432, 9.618, 15.845], [6.507, 11.347, 15.494], [2.309, 3.391, 18.056], [6.871, 8.819, 14.333], [4.789, 9.078, 16.175], [1.584, 10.938, 18.831], [5.828, 6.653, 15.568], [1.344, 8.388, 13.511]]}, "run_times": ["melt and quench of 2 cells with the learned potential PET-MAD, 64 runs (168 atoms): 2,217 to 6,016 s each on 4 vCPUs (AMD EPYC, Intel Xeon).", "r²SCAN relaxation, 128 runs (168 atoms): 144 to 1,282 s each on 16 vCPUs (AMD EPYC, Intel Xeon).", "HSE06 single point, 4 runs (168 atoms): 447 to 1,241 s each on 16 vCPUs (AMD EPYC, Intel Xeon)."]}